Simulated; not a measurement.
{"material": "amorphous Nb₀.₆Si₀.₄O₂.₃ on monolayer MoTe₂", "family": "amorphous insulators on monolayer channels", "design": {"channel": "MoTe2", "host": "Nb", "guest": "Si", "share": 0.4, "nitrogen": 0}, "what": "one periodic stack of amorphous Nb₀.₆Si₀.₄O₂.₃ and monolayer MoTe₂, with two interfaces", "formula": "Mo12Nb26H8O103Si17Te24", "method": "A stack is periodic, with one perfect trigonal prismatic sheet of 12 formula units between the two faces of a film of the insulator. The film was melted and quenched alone by the learned potential PET-MAD, with every mass set to 25 u, and four hydrogens on each face, which extra anions balance (two H₂O in an oxide). Restraints kept it within 21 Å, the anions apart, and each hydrogen on an anion near its face. That potential, with D3's dispersion, laid the sheet on the film and set the stack's height. Then r²SCAN+rVV10 relaxed its atoms for up to about eight steps at Γ, and r²SCAN at one other k-point lined up the sheet and the film's middle by the potentials at their atoms. The insulator's edges are medians over 6 cells of the glass alone, which PET-MAD quenched and r²SCAN relaxed. They are from PBE0 with 1/ε∞ of exact exchange, in one snapshot of PET-MAD's zero-point and 300 K vibrations. The sheet is cut from the 2H crystal, as r²SCAN+rVV10 relaxes that. Its edges are the free sheet's in HSE06, each moved as spin–orbit coupling moves r²SCAN's. The code is our DFT code, but for the crystal, the spin–orbit shifts and the glass's ε∞, which are VASP's. VASP is version 6.6.1, in our patched build r9 for the channel, and our patched build r10 for the permittivity. Stacks and cells of the glass are tested by their structures, with limits of our own, and those that fail are left out of the means. A stack fails if its film flew apart in the melt, if its film is polarised, if it holds a molecule of N₂, or if it partly crystallised. A cell of the glass fails for either of the last two reasons, and also counts as partly crystallised if neighbouring cations' bond-order vectors q₆ overlap by over 0.5 on average. One with a bond between two anions is also run in r²SCAN on 2×2×2 k-points, and fails unless it has a gap of at least 0.5 eV there. Any that fail several tests are counted under only one. The method's own check against measurements was made without these tests. A film counts as polarised if its ions' formal charges, such as −2 for O, add up to a dipole of over 15 e Å, or if its potential varies by over 1 eV with depth. That potential is r²SCAN's at the atoms, less the bulk glass's, averaged over each of six layers 3 Å deep, and without the part that the two surfaces share in the median of this design's films. In 1 of the 6 cells of the glass that count, the relaxation stopped with a force of over 0.1 eV/Å left. The largest is 0.11 eV/Å. In 5 of the 6 cells of the glass that count, the conduction edge passes over a different number of empty levels in the snapshot than at rest, so its shift with the vibrations is partly a change of level. PET-MAD gives forces in two ways, as the gradient of its energy and by a quicker direct prediction, which needn't agree with it. The glass alone was quenched with the gradient. The stacks, and the glasses in the method's own check against measurements, were quenched with the direct forces.", "check_against_measurements": {"summary": "This method failed its check, against 20 barriers for holes by photoemission on MoS₂ and WS₂ of one or more layers. A change of insulator was 1.31 eV off (root mean square), where 0.5 was allowed and predicting no change gives 1.28. The values were 1.0 eV off, and the worst, one each of TiO₂ and ZnO, 2.5 eV. Three changes of channel on silica were 0.95 eV off, against 0.57. Six conduction edges by internal photoemission were from 0.4 eV too low to 1.4 eV too high. These figures are from before hydrogen was tethered to the anions in the melt. The channel's gap, which the barrier for electrons subtracts, is unchecked, as are the density, the permittivity and the bonds.", "properties": {}}, "caveats": ["A stack has a gap if r²SCAN gives it over 0.3 eV at its one k-point. The others are averaged in, and the mean is unsound if they are the majority.", "By our own rule, a cell is partly crystallised if its cations' strongest Bragg peak is over half a perfect crystal's. Glassy ones have 0.15 to 0.4 of it, and some lie between.", "The hybrid's gaps of these glasses can miss those of real films by about 2 eV either way. Silica's is 9.9 eV against a measured 8.9 (Afanas'ev and Stesmans, 2000).", "The quick quench leaves defects in some films, such as molecules of water, or silicon with under four anions."], "caution": "Some of these results are doubtful; see the notes after them.", "this_stack": {"electron_barrier_ev": -0.161, "hole_barrier_ev": 4.612, "r2scan_gap_at_one_k_point_ev": 0.479}, "mean_of_all_stacks": {"electron_barrier_ev": null, "hole_barrier_ev": null, "percent_with_a_gap": 46.667}, "stacks_in_the_mean": "15 of 16", "partly_crystallised": false, "strongest_bragg_peak_of_the_cations": 0.175, "closest_pair_across_without_hydrogen": {"atoms": "Te–O", "angstrom": 3.14}, "hydrogens_on_no_anion": 0, "oxygens_with_two_or_more_hydrogens": 1, "silicons_with_under_four_anions": 0, "quench_ps": 14.1, "structure_from_learned_potential": {"lattice_angstrom": [[12.271, 0.0, 0.0], [-6.135, 10.627, 0.0], [0.0, 0.0, 28.02]], "sites_fractional": [["Mo", 0.2002, 0.6673, 0.0731], ["Te", 0.8683, 0.3335, 0.0075], ["Te", 0.8699, 0.334, 0.1325], ["Mo", 0.3664, 0.9996, 0.0726], ["Te", 0.0349, 0.6667, 0.0076], ["Te", 0.0316, 0.666, 0.1364], ["Mo", 0.1992, 0.1669, 0.0723], ["Te", 0.8673, 0.8339, 0.0079], ["Te", 0.8659, 0.8333, 0.1363], ["Mo", 0.3685, 0.4998, 0.0735], ["Te", 0.0333, 0.1671, 0.008], ["Te", 0.0329, 0.1665, 0.1366], ["Mo", 0.533, 0.8333, 0.0725], ["Te", 0.2044, 0.5022, 0.0096], ["Te", 0.2012, 0.5002, 0.1371], ["Mo", 0.5334, 0.3333, 0.0721], ["Te", 0.1995, 0.9997, 0.0081], ["Te", 0.1989, 0.9995, 0.1362], ["Mo", 0.7008, 0.6667, 0.0718], ["Te", 0.3658, 0.3331, 0.0082], ["Te", 0.3667, 0.3318, 0.1369], ["Mo", 0.8667, 0.0006, 0.0721], ["Te", 0.5327, 0.666, 0.0086], ["Te", 0.5358, 0.6679, 0.1368], ["Mo", 0.6987, 0.1654, 0.0712], ["Te", 0.3658, 0.8327, 0.0086], ["Te", 0.3674, 0.8337, 0.1374], ["Mo", 0.8668, 0.5016, 0.071], ["Te", 0.5316, 0.1658, 0.0079], ["Te", 0.534, 0.1665, 0.1362], ["Mo", 0.0326, 0.8326, 0.0721], ["Te", 0.6993, 0.4996, 0.0072], ["Te", 0.7005, 0.5003, 0.1361], ["Mo", 0.0372, 0.334, 0.0717], ["Te", 0.6992, 0.9989, 0.0078], ["Te", 0.7002, 0.0007, 0.1362], ["O", 0.3758, 0.8929, 0.8016], ["O", 0.6459, 0.4041, 0.5715], ["O", 0.0952, 0.0359, 0.6313], ["O", 0.4557, 0.4694, 0.2609], ["O", 0.8487, 0.9829, 0.2317], ["O", 0.1924, 0.6252, 0.5856], ["O", 0.1412, 0.7317, 0.4854], ["O", 0.6004, 0.7926, 0.5068], ["Nb", 0.9914, 0.3547, 0.6868], ["O", 0.8412, 0.3027, 0.4277], ["O", 0.6864, 0.2823, 0.4984], ["O", 0.0667, 0.2536, 0.8351], ["Si", 0.734, 0.8888, 0.7121], ["O", 0.811, 0.5373, 0.2748], ["O", 0.4576, 0.1841, 0.8061], ["O", 0.9327, 0.3869, 0.6186], ["Si", 0.9951, 0.9324, 0.4899], ["Nb", 0.6526, 0.9557, 0.3766], ["Si", 0.473, 0.3095, 0.8328], ["O", 0.431, 0.056, 0.7052], ["O", 0.7671, 0.013, 0.7424], ["Si", 0.0731, 0.7486, 0.5325], ["O", 0.2832, 0.0494, 0.4409], ["O", 0.3295, 0.6925, 0.4613], ["O", 0.2381, 0.9697, 0.7713], ["O", 0.5901, 0.0334, 0.2446], ["Nb", 0.5672, 0.2843, 0.3524], ["O", 0.0349, 0.4483, 0.8218], ["O", 0.5076, 0.1814, 0.4065], ["O", 0.6858, 0.9216, 0.3158], ["O", 0.0545, 0.336, 0.7468], ["O", 0.2275, 0.278, 0.6106], ["O", 0.573, 0.1676, 0.5774], ["Si", 0.0483, 0.5324, 0.868], ["O", 0.824, 0.2421, 0.7103], ["O", 0.2588, 0.3669, 0.3225], ["Nb", 0.9501, 0.051, 0.6288], ["O", 0.9929, 0.8157, 0.5179], ["O", 0.1508, 0.7487, 0.6685], ["Nb", 0.4971, 0.6394, 0.6419], ["Si", 0.4088, 0.4318, 0.3172], ["O", 0.8424, 0.567, 0.6388], ["O", 0.6296, 0.0557, 0.6567], ["O", 0.7987, 0.4299, 0.7837], ["Si", 0.7648, 0.1418, 0.7539], ["Nb", 0.5105, 0.8125, 0.4619], ["O", 0.9748, 0.1945, 0.6558], ["Nb", 0.447, 0.049, 0.7698], ["O", 0.7448, 0.3198, 0.2309], ["Nb", 0.8965, 0.7717, 0.7668], ["O", 0.0287, 0.7867, 0.8124], ["Nb", 0.0222, 0.4743, 0.5675], ["O", 0.4624, 0.3977, 0.7911], ["Nb", 0.6839, 0.4692, 0.6372], ["Si", 0.8167, 0.2851, 0.4854], ["O", 0.5666, 0.7863, 0.4025], ["O", 0.121, 0.6119, 0.4026], ["O", 0.7133, 0.4428, 0.3598], ["O", 0.1294, 0.3979, 0.5645], ["O", 0.6522, 0.4891, 0.7109], ["O", 0.5976, 0.8282, 0.6867], ["Si", 0.5434, 0.6215, 0.2769], ["O", 0.0083, 0.9485, 0.76], ["O", 0.0444, 0.1633, 0.2914], ["O", 0.1778, 0.7031, 0.3019], ["O", 0.9501, 0.6975, 0.7216], ["Nb", 0.4071, 0.0038, 0.4227], ["O", 0.1429, 0.9024, 0.3451], ["O", 0.5385, 0.2151, 0.2917], ["Nb", 0.1895, 0.8034, 0.8106], ["O", 0.1178, 0.0628, 0.5082], ["O", 0.6248, 0.2927, 0.6606], ["O", 0.2667, 0.8337, 0.4059], ["O", 0.1496, 0.6997, 0.7572], ["O", 0.6891, 0.2029, 0.3466], ["O", 0.1425, 0.1509, 0.3707], ["O", 0.7593, 0.792, 0.7438], ["O", 0.1159, 0.1102, 0.9109], ["O", 0.786, 0.6493, 0.8123], ["O", 0.8219, 0.0921, 0.3797], ["O", 0.1581, 0.4244, 0.6581], ["O", 0.3939, 0.7404, 0.6413], ["O", 0.4945, 0.709, 0.2529], ["Nb", 0.0545, 0.9743, 0.3704], ["O", 0.4191, 0.9359, 0.6107], ["O", 0.2335, 0.9479, 0.8701], ["O", 0.9045, 0.423, 0.3326], ["O", 0.2042, 0.1271, 0.7177], ["O", 0.8784, 0.0334, 0.5703], ["O", 0.9372, 0.4013, 0.51], ["Nb", 0.6732, 0.1762, 0.2734], ["Nb", 0.865, 0.0332, 0.2895], ["O", 0.3618, 0.1275, 0.6265], ["O", 0.9409, 0.6507, 0.3506], ["Si", 0.2126, 0.7068, 0.4429], ["O", 0.9141, 0.5282, 0.8763], ["O", 0.3708, 0.2804, 0.8733], ["O", 0.495, 0.58, 0.3335], ["O", 0.1852, 0.8365, 0.5702], ["Nb", 0.2905, 0.1694, 0.4863], ["O", 0.5075, 0.9719, 0.3755], ["O", 0.8328, 0.924, 0.6676], ["Si", 0.1596, 0.0449, 0.766], ["O", 0.6646, 0.981, 0.4525], ["Nb", 0.8722, 0.2706, 0.3653], ["O", 0.0028, 0.5125, 0.7014], ["O", 0.397, 0.3285, 0.6837], ["O", 0.0814, 0.4789, 0.9149], ["Nb", 0.7543, 0.9898, 0.5165], ["Si", 0.217, 0.4056, 0.6089], ["O", 0.8525, 0.2108, 0.8], ["O", 0.5973, 0.7717, 0.6012], ["O", 0.4508, 0.2327, 0.518], ["O", 0.4485, 0.946, 0.4747], ["O", 0.1567, 0.6792, 0.8578], ["O", 0.4511, 0.3418, 0.3444], ["O", 0.6911, 0.6812, 0.2657], ["O", 0.8327, 0.179, 0.2903], ["O", 0.9873, 0.6114, 0.5554], ["O", 0.8636, 0.9322, 0.4908], ["Nb", 0.1889, 0.2276, 0.8684], ["Si", 0.0579, 0.6585, 0.7105], ["Nb", 0.527, 0.1297, 0.6421], ["Nb", 0.1213, 0.7292, 0.3533], ["O", 0.3619, 0.5199, 0.6055], ["O", 0.2371, 0.3901, 0.9023], ["Si", 0.1241, 0.2501, 0.3359], ["O", 0.9174, 0.9317, 0.3332], ["O", 0.0114, 0.9136, 0.4324], ["O", 0.6127, 0.3862, 0.8566], ["O", 0.8218, 0.1621, 0.5036], ["O", 0.4666, 0.5823, 0.71], ["O", 0.6384, 0.9757, 0.564], ["Nb", 0.7789, 0.4972, 0.8335], ["Nb", 0.2573, 0.7747, 0.6166], ["O", 0.1905, 0.1263, 0.8136], ["O", 0.599, 0.5681, 0.6332], ["Si", 0.5904, 0.2764, 0.5403], ["Si", 0.0027, 0.3116, 0.8016], ["O", 0.6201, 0.1007, 0.7679], ["Nb", 0.2571, 0.1735, 0.6531], ["Nb", 0.4952, 0.452, 0.7264], ["O", 0.2976, 0.2918, 0.4554], ["Si", 0.8443, 0.5144, 0.3287], ["O", 0.0406, 0.3027, 0.3616], ["Nb", 0.556, 0.8986, 0.6238], ["H", 0.5429, 0.7982, 0.259], ["H", 0.781, 0.4644, 0.2536], ["H", 0.7312, 0.6306, 0.2697], ["H", 0.8169, 0.3373, 0.2112], ["H", 0.183, 0.9244, 0.8988], ["H", 0.2273, 0.0187, 0.8572], ["H", 0.1412, 0.4475, 0.91], ["H", 0.3237, 0.4416, 0.9115]]}, "structure_after_r2scan": {"lattice_angstrom": [[12.271, 0.0, 0.0], [-6.135, 10.627, 0.0], [0.0, 0.0, 28.02]], "sites_fractional": [["Mo", 0.2304, 0.671, 0.0704], ["Te", 0.898, 0.3363, 0.0061], ["Te", 0.8985, 0.3376, 0.1304], ["Mo", 0.3984, 0.0053, 0.0692], ["Te", 0.0664, 0.6718, 0.0048], ["Te", 0.0635, 0.6709, 0.1343], ["Mo", 0.2296, 0.1703, 0.0694], ["Te", 0.8986, 0.8387, 0.0054], ["Te", 0.8989, 0.8385, 0.1335], ["Mo", 0.4016, 0.5065, 0.0713], ["Te", 0.0648, 0.1727, 0.005], ["Te", 0.0654, 0.1707, 0.1346], ["Mo", 0.5657, 0.8369, 0.0698], ["Te", 0.2362, 0.5068, 0.0077], ["Te", 0.2333, 0.5055, 0.1351], ["Mo", 0.5658, 0.3369, 0.0691], ["Te", 0.231, 0.0041, 0.0052], ["Te", 0.231, 0.004, 0.1335], ["Mo", 0.7313, 0.6712, 0.0695], ["Te", 0.3983, 0.339, 0.0062], ["Te", 0.3987, 0.3359, 0.1339], ["Mo", 0.8993, 0.0067, 0.0695], ["Te", 0.5648, 0.6706, 0.0056], ["Te", 0.568, 0.6728, 0.135], ["Mo", 0.7272, 0.1676, 0.0689], ["Te", 0.3978, 0.8369, 0.006], ["Te", 0.3987, 0.8387, 0.1339], ["Mo", 0.8987, 0.5074, 0.0687], ["Te", 0.5637, 0.1704, 0.0042], ["Te", 0.5632, 0.17, 0.1336], ["Mo", 0.0652, 0.8368, 0.0693], ["Te", 0.7313, 0.5051, 0.0046], ["Te", 0.7315, 0.5046, 0.1334], ["Mo", 0.0687, 0.3378, 0.07], ["Te", 0.731, 0.0031, 0.005], ["Te", 0.7315, 0.0046, 0.1336], ["O", 0.3687, 0.8941, 0.8009], ["O", 0.6342, 0.4003, 0.5707], ["O", 0.0829, 0.0424, 0.6199], ["O", 0.4651, 0.4811, 0.262], ["O", 0.8532, 0.9784, 0.2353], ["O", 0.1806, 0.6267, 0.5874], ["O", 0.1269, 0.7214, 0.4906], ["O", 0.5964, 0.8005, 0.5005], ["Nb", 0.9824, 0.3542, 0.6883], ["O", 0.8404, 0.3051, 0.4285], ["O", 0.6778, 0.2816, 0.4974], ["O", 0.0481, 0.2456, 0.8365], ["Si", 0.7267, 0.884, 0.7127], ["O", 0.7913, 0.5256, 0.2771], ["O", 0.4561, 0.1911, 0.8013], ["O", 0.9209, 0.3853, 0.62], ["Si", 0.9871, 0.9334, 0.4914], ["Nb", 0.6542, 0.9861, 0.3762], ["Si", 0.4684, 0.3099, 0.8326], ["O", 0.4154, 0.0503, 0.7031], ["O", 0.7549, 0.0088, 0.7417], ["Si", 0.0602, 0.7473, 0.5361], ["O", 0.2649, 0.0561, 0.4348], ["O", 0.3213, 0.6956, 0.4615], ["O", 0.2273, 0.9706, 0.7737], ["O", 0.6133, 0.0395, 0.2433], ["Nb", 0.5575, 0.2816, 0.3538], ["O", 0.0216, 0.4441, 0.8223], ["O", 0.4978, 0.182, 0.408], ["O", 0.6935, 0.9359, 0.3203], ["O", 0.0423, 0.3321, 0.7477], ["O", 0.2279, 0.2881, 0.6099], ["O", 0.5612, 0.1644, 0.5764], ["Si", 0.0418, 0.528, 0.8696], ["O", 0.8132, 0.2382, 0.709], ["O", 0.2606, 0.3729, 0.321], ["Nb", 0.9351, 0.0481, 0.6286], ["O", 0.9823, 0.8161, 0.52], ["O", 0.1382, 0.746, 0.6702], ["Nb", 0.4906, 0.6419, 0.6416], ["Si", 0.4104, 0.4376, 0.3166], ["O", 0.8278, 0.5622, 0.6399], ["O", 0.6202, 0.0537, 0.6543], ["O", 0.7992, 0.4502, 0.7861], ["Si", 0.7522, 0.1377, 0.7527], ["Nb", 0.4997, 0.8198, 0.4571], ["O", 0.9701, 0.1943, 0.6562], ["Nb", 0.4345, 0.0477, 0.7685], ["O", 0.7613, 0.3201, 0.233], ["Nb", 0.8853, 0.7686, 0.7713], ["O", 0.0206, 0.7807, 0.814], ["Nb", 0.0096, 0.475, 0.5694], ["O", 0.4603, 0.4067, 0.7936], ["Nb", 0.6697, 0.4655, 0.6364], ["Si", 0.8094, 0.2861, 0.4855], ["O", 0.5561, 0.8048, 0.398], ["O", 0.107, 0.6052, 0.4063], ["O", 0.7064, 0.4332, 0.3641], ["O", 0.1197, 0.4019, 0.5654], ["O", 0.6309, 0.4802, 0.7095], ["O", 0.5939, 0.8249, 0.6839], ["Si", 0.5489, 0.6317, 0.2806], ["O", 0.9947, 0.9456, 0.7667], ["O", 0.0503, 0.1653, 0.292], ["O", 0.1701, 0.69, 0.3066], ["O", 0.9393, 0.6961, 0.7246], ["Nb", 0.3902, 0.0009, 0.422], ["O", 0.1415, 0.8987, 0.3467], ["O", 0.5515, 0.2111, 0.2957], ["Nb", 0.183, 0.8025, 0.8133], ["O", 0.1108, 0.0639, 0.5082], ["O", 0.6109, 0.2899, 0.6597], ["O", 0.2437, 0.8289, 0.4111], ["O", 0.1426, 0.7007, 0.7587], ["O", 0.685, 0.1652, 0.3525], ["O", 0.1515, 0.1576, 0.3712], ["O", 0.7466, 0.786, 0.7455], ["O", 0.11, 0.0874, 0.8993], ["O", 0.777, 0.6565, 0.8191], ["O", 0.8324, 0.095, 0.3857], ["O", 0.1494, 0.4258, 0.6589], ["O", 0.3871, 0.7439, 0.6404], ["O", 0.4981, 0.7186, 0.2584], ["Nb", 0.0659, 0.9805, 0.3746], ["O", 0.4074, 0.9369, 0.6106], ["O", 0.228, 0.9398, 0.8733], ["O", 0.8847, 0.4058, 0.3311], ["O", 0.1733, 0.0917, 0.7089], ["O", 0.8409, 0.0227, 0.575], ["O", 0.9256, 0.4037, 0.5117], ["Nb", 0.6889, 0.1774, 0.2744], ["Nb", 0.8727, 0.0319, 0.2922], ["O", 0.3529, 0.1305, 0.6237], ["O", 0.9302, 0.6396, 0.3512], ["Si", 0.1977, 0.7025, 0.4462], ["O", 0.9102, 0.5287, 0.8792], ["O", 0.3597, 0.2674, 0.871], ["O", 0.4941, 0.5819, 0.3363], ["O", 0.1732, 0.8376, 0.573], ["Nb", 0.281, 0.1711, 0.4844], ["O", 0.4801, 0.967, 0.3767], ["O", 0.8343, 0.922, 0.6712], ["Si", 0.147, 0.0422, 0.7637], ["O", 0.6536, 0.9943, 0.4508], ["Nb", 0.8777, 0.2671, 0.3672], ["O", 0.9935, 0.5114, 0.7034], ["O", 0.3693, 0.3138, 0.6893], ["O", 0.0802, 0.475, 0.9146], ["Nb", 0.7389, 0.9881, 0.5153], ["Si", 0.2094, 0.4108, 0.6093], ["O", 0.8376, 0.2079, 0.7991], ["O", 0.5891, 0.7732, 0.5991], ["O", 0.4425, 0.2295, 0.5146], ["O", 0.4345, 0.9484, 0.4747], ["O", 0.1514, 0.6747, 0.8576], ["O", 0.4457, 0.3396, 0.3425], ["O", 0.6986, 0.695, 0.274], ["O", 0.8465, 0.1826, 0.2949], ["O", 0.9726, 0.6118, 0.5601], ["O", 0.8588, 0.94, 0.4937], ["Nb", 0.1797, 0.2201, 0.8635], ["Si", 0.0471, 0.6576, 0.7135], ["Nb", 0.5139, 0.1262, 0.6414], ["Nb", 0.1102, 0.7219, 0.3555], ["O", 0.3528, 0.5279, 0.6051], ["O", 0.2273, 0.3768, 0.9004], ["Si", 0.1296, 0.2534, 0.336], ["O", 0.9303, 0.9388, 0.3372], ["O", 0.0013, 0.9104, 0.4344], ["O", 0.6068, 0.3836, 0.8575], ["O", 0.8127, 0.1629, 0.505], ["O", 0.456, 0.5796, 0.7085], ["O", 0.6107, 0.9698, 0.5589], ["Nb", 0.7743, 0.5044, 0.8386], ["Nb", 0.2458, 0.7754, 0.6187], ["O", 0.1925, 0.1543, 0.8008], ["O", 0.5878, 0.5667, 0.6308], ["Si", 0.5799, 0.273, 0.5389], ["Si", 0.9883, 0.3068, 0.8029], ["O", 0.6069, 0.0963, 0.7649], ["Nb", 0.2425, 0.1693, 0.6497], ["Nb", 0.4769, 0.4457, 0.7279], ["O", 0.2856, 0.298, 0.4581], ["Si", 0.8322, 0.5039, 0.3296], ["O", 0.047, 0.3057, 0.3633], ["Nb", 0.5466, 0.8989, 0.6207], ["H", 0.5536, 0.8077, 0.2545], ["H", 0.7781, 0.4614, 0.2532], ["H", 0.7347, 0.6403, 0.2719], ["H", 0.8046, 0.3249, 0.2029], ["H", 0.2172, 0.9156, 0.9067], ["H", 0.1988, 0.0008, 0.8713], ["H", 0.1365, 0.4391, 0.9098], ["H", 0.3069, 0.4168, 0.9169]]}, "definitions": "The barrier for holes is the channel's valence edge less the insulator's, and that for electrons is the insulator's conduction edge less the channel's. By our own rule, the glass's valence edge passes over one filled level for every 20 anions, which in oxides usually puts it 0.2 to 0.7 eV under the highest, and with nitrogen can put it further. Its conduction edge passes over up to as many empty levels that are spread over fewer than ten atoms.", "notes_on_the_results": {"caveats": ["The barriers rest on the dipoles of the film's faces, which the potential and the assumed amount of hydrogen set, and the standard errors leave that out. The potential feels no long-range field, and nothing keeps a film unpolarised. So a stack's barriers are for the film's middle, between faces whose own can differ by up to 1 eV in the stacks that count. An insulator that is grown on a sheet may meet it quite differently, and its screening of the sheet's gap isn't included."], "why_null": "Most of this design's stacks have no gap, so charge can cross their interfaces and pin the line-up. The mean barriers are left null, as are those of each stack with no gap."}, "run_times": ["r²SCAN and HSE06 on the channel in our DFT code, 2 runs (3 to 12 atoms): 17 to 235 s each on 16 vCPUs (AMD EPYC, Intel Xeon).", "melt and quench of the film with PET-MAD, 16 runs (154 atoms): 963 to 2,609 s each on 4 vCPUs (AMD EPYC, Intel Xeon).", "relaxation of the sheet on the film with PET-MAD and D3, 16 runs (190 atoms): 459 to 737 s each on 4 vCPUs (AMD EPYC).", "r²SCAN+rVV10 relaxation of the stack in our DFT code, 16 runs (190 atoms): 121 to 253 s each on 16 vCPUs (AMD EPYC, Intel Xeon).", "melt, quench and vibrations of the glass with PET-MAD, on its energy's gradient, 6 runs (99 atoms): 3,130 to 3,443 s each on 4 vCPUs (AMD EPYC).", "r²SCAN relaxation of the glass in our DFT code, 6 runs (99 atoms): 164 to 548 s each on 16 vCPUs (AMD EPYC, Intel Xeon).", "levels of the glass in our DFT code, once with HSE06 and twice with dielectric-dependent PBE0, 6 runs (99 atoms): 202 to 544 s each on 16 vCPUs (AMD EPYC, Intel Xeon)."]}